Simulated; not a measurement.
{"formula": "Pb3Mn3(TeO6)(PO4)2", "space_group": "P321", "property": "orbital make-up of the electronic states", "method": {"name": "r²SCAN+U (U = 1.7 eV on Mn), with Löwdin's projections of the states", "program": "our DFT code", "known_error": "In our tests on eleven compounds of Cr to Ni, VASP's U, which acts on other orbitals than our DFT code's, gave the d states 1 to 9 points more of the valence edge, in one made the lowest empty state another band's, and moved the d states' centre up by up to 0.4 eV and the anion's p down by up to 0.6 in the five where those were compared, while another choice of orbitals often changes a share by 10 to 60% of itself."}, "notes": ["Our DFT code projects the states on free atoms' orbitals, made orthogonal by Löwdin's method, and our own script averages over energy, so counts and shares are approximate.", "A shell's centre is the mean energy of the middle 80% of its filled states, over all its element's atoms, and its marks are the means around their 10% and 90% points. Its count includes its share of the bonds, so a formally empty shell has one too.", "What a shell has below the lowest energy that is counted, as in the 2s bands of N, O and F, is left out, so its count can be short.", "Energies are from the valence-band top, and states are counted down to −12 eV, or −17 for Pb 6s and Te 5s. A shell may have gaps between its marks, so its centre is a mean and needn't be a level. Weight in a distant band can pull a mark far out, and the centre too.", "The U lowers the filled states of the shell that it acts on and raises the empty ones, so these figures depend on its size.", "The shares of the highest filled and the lowest empty state are means over any states that are degenerate with them. Those within 0.3 eV can differ, since a flatter band nearby can outweigh that state.", "The rest of the states lies in shells that aren't named, such as most elements' outer s, or in no orbital, as between the atoms. Most metals' empty p shells aren't projected on, so their neighbours' counts and shares take in part of that weight.", "These states are calculated without spin–orbit coupling, which would split Pb 6p and Te 5p.", "The remaining notes are on the crystal's structure and ground state.", "In our tests on oxides, the gap in r²SCAN with a U missed measured ones by 0.5 eV on average, and was about as often too wide as too narrow.", "With spin–orbit coupling a gap in r²SCAN+U is usually too narrow, so it needn't be nearer the real one than the gap without.", "r²SCAN+U can choose the wrong magnetic order, or give one to a crystal that really has none."], "caution": "The crystal's structure or ground state is in some doubt; see the notes after the results.", "values": {"filled_shells": {"Pb 6s": {"electrons_per_atom": 1.9, "centre_eV": -6.13, "lower_mark_eV": -8.0, "upper_mark_eV": -1.8}, "Pb 6p": {"electrons_per_atom": 0.9, "centre_eV": -3.86, "lower_mark_eV": -6.5, "upper_mark_eV": -1.7}, "Mn 3d": {"electrons_per_atom": 5.2, "centre_eV": -2.21, "lower_mark_eV": -4.8, "upper_mark_eV": -0.5}, "P 3p": {"electrons_per_atom": 1.1, "centre_eV": -6.05, "lower_mark_eV": -6.9, "upper_mark_eV": -3.6}, "Te 5s": {"electrons_per_atom": 0.7, "centre_eV": -10.46, "lower_mark_eV": -10.6, "upper_mark_eV": -8.1}, "Te 5p": {"electrons_per_atom": 1.2, "centre_eV": -6.38, "lower_mark_eV": -6.7, "upper_mark_eV": -4.5}, "O 2p": {"electrons_per_atom": 5.1, "centre_eV": -3.74, "lower_mark_eV": -7.0, "upper_mark_eV": -1.5}}, "shares_within_0.3_eV_of_the_valence_band_top_percent": {"Mn 3d": 53, "O 2p": 41, "Pb 6p": 1, "the rest": 4}, "shares_within_0.3_eV_of_the_conduction_band_bottom_percent": {"Pb 6p": 69, "O 2p": 6, "Mn 3d": 3, "Te 5p": 1, "the rest": 21}, "shares_of_the_highest_filled_state_percent": {"Mn 3d": 52, "O 2p": 44, "the rest": 4}, "shares_of_the_lowest_empty_state_percent": {"Pb 6p": 69, "O 2p": 5, "Mn 3d": 2, "Te 5p": 1, "the rest": 22}, "other_spins_edge_below_the_valence_band_top_eV": 0.21, "other_spins_edge_above_the_conduction_band_bottom_eV": 0.01, "top_and_bottom_have_opposite_spins": false}, "structure": {"cell": {"a": 8.538, "c": 5.342}, "sites": [["Pb", "3e", 0.3981, 0, 0], ["Mn", "3f", 0.7471, 0, 0.5], ["P", "2d", "1/3", "2/3", 0.439], ["Te", "1a", 0, 0, 0], ["O", "2d", "1/3", "2/3", 0.7243], ["O", "6g", 0.0874, 0.2125, 0.7933], ["O", "6g", 0.2121, 0.7379, 0.329]], "relaxed_in": "r²SCAN+U (U = 1.7 eV on Mn)", "starting_structure": "a calculated one from the Materials Project"}, "ground_state": {"method": "r²SCAN+U", "program": "our DFT code", "energy_above_hull_meV_per_atom": 5, "magnetic_order": "ferrimagnetic", "kind_of_order_is_decided_in_this_method": false}, "notes_on_the_results": {"notes": ["The remaining notes are on the crystal's structure and ground state.", "The magnetic order is undecided, since the lowest states are too close to rank with confidence.", "The gap depends on the order: in r²SCAN+U and on the same k-points, another state, with opposed spins and no net moment, has a gap that is 0.08 eV wider."]}, "run_times": {"this_property": ["Our DFT code, r²SCAN+U single point with density of states (23 atoms, 80 k-points, 704-point k-mesh for the density of states, spin-polarised): 4.2 min on 16 vCPUs (AMD EPYC)."]}}